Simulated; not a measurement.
{"formula": "Hf5FeSb2", "space_group": "I4/mcm", "property": "magnetic ground state among collinear orders", "method": {"name": "r²SCAN", "program": "dft", "known_error": "On metals of V to Ni other than oxides and halides in our tests, it told rightly whether a magnet has a net moment or is an antiferromagnet in 82 of 96, made strong magnets' net moments 14% too large on average, and gave moments to 13 of 22 that have no magnetic order. Its competing phases and elements may have used any of our builds. Put on one zero, their energies agreed within 0.13 meV per atom in nine of ten, but about one magnetic run in fifty ended in another state."}, "notes": ["The moments are spins alone, and a site's is that within a sphere whose radius is about 0.4 of its atom's shortest bond.", "A label such as Hf1 counts that element's sites, in the structure's order.", "The values with spin–orbit coupling rest on a further run, with no atom moved and the spins started along c. All the others leave it out.", "The polarisation is averaged over about 0.1 eV.", "Moments that are too large can reverse the polarisation's sign, as they do in iron.", "r²SCAN puts the magnetic metals Cr, Fe and Co too low in energy beside many of their compounds, so one that has been made can seem unstable, most of all where that element is among its competing phases.", "In our tests r²SCAN made most magnetic metals' net moments too large, a few by over half. A weak moment can be several times too large, and even a large one may not be real."], "caution": "Some of these results are doubtful; see the notes after them.", "structure": {"cell": {"a": 10.916, "c": 5.505}, "sites": [["Hf", "4b", 0, 0.5, 0.25], ["Hf", "16k", 0.073, 0.2063, 0], ["Fe", "4a", 0, 0, 0.25], ["Sb", "8h", 0.164, 0.664, 0]], "relaxed_in": "r²SCAN", "starting_structure": "a calculated one from the Materials Project"}, "values": {"magnetic_order": "ferromagnetic", "kind_of_order_is_decided_in_this_method": true, "net_moment_μB_per_formula_unit": 2.57, "magnetisation_T": 0.18, "site_moments_μB": {"Hf1": 0.1, "Fe": 2.52}, "spin_polarisation_at_fermi_level_percent": 15, "with_spin_orbit": {"sizes_of_spin_moments_μB": {"Fe": 2.51}, "net_spin_moment_μB_per_formula_unit": 2.5}, "without_it_on_the_same_k_points": {"sizes_of_spin_moments_μB": {"Fe": 2.52}, "net_spin_moment_μB_per_formula_unit": 2.53}, "list_of_orders": [{"order": "parallel spins", "energy_meV_per_magnetic_atom": 0}, {"order": "spins opposed in none of the Fe–Fe pairs at 2.75 Å and half at 7.72 Å", "energy_meV_per_magnetic_atom": 8.1}, {"order": "spins opposed in none of the Fe–Fe pairs at 2.75 Å and 3/4 at 7.72 Å", "energy_meV_per_magnetic_atom": 11.4}, {"order": "spins opposed in none of the Fe–Fe pairs at 2.75 Å and all at 7.72 Å", "energy_meV_per_magnetic_atom": 13.7}, {"order": "spins opposed in all of the Fe–Fe pairs at 2.75 Å and none at 7.72 Å", "energy_meV_per_magnetic_atom": 124}]}, "ground_state": {"method": "r²SCAN", "program": "dft", "energy_above_hull_meV_per_atom": 18}, "notes_on_the_results": {"notes": ["By their coarse meshes of k-points, the list's energies can be several meV off.", "This is the lowest state found from nine collinear starts. The list's distances and energies, per Fe, are from rougher runs with fewer k-points, on the structure relaxed from parallel spins. With the two compared states relaxed and with the full k-points, the best other state lies 9.0 meV per Fe higher. The list leaves out further states, from +95 up."]}}